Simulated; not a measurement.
{"material": "NiAl(110) on CoSi(001) (FeSi structure)", "family": "metal films on silicides and a germanide", "design": {"metal": "NiAl(110)", "substrate": "CoSi(001)"}, "interface": "NiAl(110) on CoSi(001) (FeSi structure)", "metal_structure": "caesium chloride", "model": "A clean film on a clean face, at 0 K. It is strained to a common cell with at least six of its atoms to a layer, and never to a smaller one or a multiple of that, even where the two lattices match, so it usually meets the face at many different sites. The work of adhesion is the work to part them, or twice the metal's surface energy if that is less. The contact angle follows from it by the Young–Dupré equation.", "method": "r²SCAN+rVV10 with PAW at 450 eV, in the DFT code. The learned potential PET-MAD searched for the face's reconstruction and the film's placing, and DFT relaxed the lowest that it found, with the ceramic's lower half held and the film's outer layers rigid. There is no dipole correction. Each material's crystal and surface energy, and an insulator's band edges, were calculated once beforehand, and aren't among this design's timed runs.", "check_against_measurements": {"summary": "No measurement of wetting was found for these crystals, so the values are unchecked. On insulating oxides and halides, the same method's changes were 0.73 J/m² off, against 0.84 for predicting none.", "properties": {}}, "warnings": ["The film is perfectly ordered, and none of its elements is let gather at a face. Its contact angle is only formal."], "work_of_adhesion_J_per_m2": 3.03, "work_to_part_J_per_m2": 3.03, "work_to_part_before_sides_relax_J_per_m2": 3.54, "work_to_part_by_PET_MAD_J_per_m2": 2.5, "given_back_as_sides_relax_J_per_m2": {"film": 0.41, "ceramic": 0.1}, "contact_angle_degrees": 59, "metal_surface_energy_J_per_m2": 2.0, "ceramic_surface_energy_mean_of_both_faces_J_per_m2": 2.4, "first_layer_above_highest_ceramic_atom_angstrom": 1.9, "first_layer_to_nearest_ceramic_atom": {"Al–Co": {"least_angstrom": 2.28, "mean_angstrom": 2.52, "film_atoms": 10, "film_atoms_near_the_least": 7, "near_means_within_angstrom": 0.35}, "Al–Si": {"least_angstrom": 2.44, "mean_angstrom": 2.62, "film_atoms": 10, "film_atoms_near_the_least": 9, "near_means_within_angstrom": 0.35}, "Ni–Co": {"least_angstrom": 2.35, "mean_angstrom": 2.6, "film_atoms": 10, "film_atoms_near_the_least": 8, "near_means_within_angstrom": 0.35}, "Ni–Si": {"least_angstrom": 2.27, "mean_angstrom": 2.46, "film_atoms": 10, "film_atoms_near_the_least": 8, "near_means_within_angstrom": 0.35}}, "in_the_top_angstrom_of_a_cell_of_the_bare_face": "2 Si and 2 Co", "area_angstrom2": 114.9, "film_principal_strains": [0.0273, -0.0314], "angle_as_laid_between_film_shortest_in_plane_bond_and_face_shortest_repeat_degrees": 10.3, "k_mesh": [3, 2, 1], "crystals": ["CoSi is indexed in P213, with a = 4.376 Å, as DFT relaxed it. It started from the Crystallography Open Database's entry 1010036, which PET-MAD relaxed first.", "NiAl is indexed in Pm-3m, with a = 2.857 Å, as DFT relaxed it. It started from the Crystallography Open Database's entry 9008802, which PET-MAD relaxed first."], "structure_relaxed_by_PET_MAD": {"cell_angstrom": [[4.376, 8.751, 0.0], [-8.751, 8.751, 0.0], [0.0, 0.0, 26.362]], "elements": ["Co", "Co", "Co", "Co", "Co", "Co", "Si", "Si", "Si", "Si", "Si", "Si", "Si", "Si", "Si", "Si", "Si", "Si", "Co", "Co", "Co", "Co", "Co", "Co", "Co", "Co", "Co", "Co", "Co", "Co", "Si", "Si", "Si", "Si", "Si", "Si", "Si", "Si", "Si", "Si", "Si", "Si", "Co", "Co", "Co", "Co", "Co", "Co", "Co", "Co", "Co", "Co", "Co", "Co", "Si", "Si", "Si", "Si", "Si", "Si", "Si", "Si", "Si", "Si", "Si", "Si", "Co", "Co", "Co", "Co", "Co", "Co", "Co", "Co", "Co", "Co", "Co", "Co", "Si", "Si", "Si", "Si", "Si", "Si", "Si", "Si", "Si", "Si", "Si", "Si", "Co", "Co", "Co", "Co", "Co", "Co", "Al", "Al", "Al", "Al", "Al", "Al", "Al", "Al", "Al", "Al", "Ni", "Ni", "Ni", "Ni", "Ni", "Ni", "Ni", "Ni", "Ni", "Ni", "Al", "Al", "Al", "Al", "Al", "Al", "Al", "Al", "Al", "Al", "Ni", "Ni", "Ni", "Ni", "Ni", "Ni", "Ni", "Ni", "Ni", "Ni", "Al", "Al", "Al", "Al", "Al", "Al", "Al", "Al", "Al", "Al", "Ni", "Ni", "Ni", "Ni", "Ni", "Ni", "Ni", "Ni", "Ni", "Ni", "Al", "Al", "Al", "Al", "Al", "Al", "Al", "Al", "Al", "Al", "Ni", "Ni", "Ni", "Ni", "Ni", "Ni", "Ni", "Ni", "Ni", "Ni"], "positions_angstrom": [[-0.494, 6.984, 5.547], [-0.494, 11.359, 5.547], [-4.87, 6.984, 5.547], [-4.87, 11.359, 5.547], [-4.87, 15.735, 5.547], [-0.494, 2.608, 5.547], [-2.69, 6.176, 5.5], [-2.69, 10.552, 5.5], [-2.69, 14.927, 5.5], [-7.066, 10.552, 5.5], [1.685, 6.176, 5.5], [1.685, 10.552, 5.5], [-0.43, 4.792, 6.126], [-0.43, 9.167, 6.126], [-0.43, 13.543, 6.126], [-4.805, 9.167, 6.126], [-4.805, 13.543, 6.126], [3.946, 9.167, 6.126], [-2.654, 8.328, 6.346], [-2.654, 12.703, 6.346], [-7.03, 8.328, 6.346], [1.721, 3.952, 6.346], [1.721, 8.328, 6.346], [-2.654, 3.952, 6.346], [-1.749, 6.091, 7.622], [-1.749, 10.467, 7.622], [-1.749, 14.842, 7.622], [-6.125, 10.467, 7.622], [2.627, 6.091, 7.622], [2.627, 10.467, 7.622], [-3.975, 6.967, 7.635], [-3.975, 11.342, 7.635], [-3.975, 15.718, 7.635], [0.401, 2.591, 7.635], [0.401, 6.967, 7.635], [0.401, 11.342, 7.635], [-1.778, 8.342, 8.458], [-1.778, 12.717, 8.458], [-6.154, 8.342, 8.458], [-6.154, 12.717, 8.458], [2.598, 8.342, 8.458], [-1.778, 3.966, 8.458], [-3.92, 4.831, 8.503], [-3.92, 9.207, 8.503], [-3.92, 13.583, 8.503], [-8.296, 9.207, 8.503], [0.456, 4.831, 8.503], [0.456, 9.207, 8.503], [-0.458, 7.014, 9.772], [-0.467, 11.392, 9.753], [-4.851, 7.022, 9.764], [-4.844, 11.407, 9.763], [-4.841, 15.784, 9.767], [-0.458, 2.651, 9.777], [-2.607, 6.136, 9.852], [-2.618, 10.517, 9.826], [-2.622, 14.899, 9.857], [-6.987, 10.526, 9.829], [1.789, 6.143, 9.841], [1.787, 10.517, 9.832], [-0.414, 4.791, 10.669], [-0.409, 9.155, 10.603], [-4.801, 4.786, 10.63], [-4.769, 9.148, 10.636], [-4.77, 13.536, 10.68], [-0.38, 0.394, 10.68], [-2.65, 8.244, 10.686], [-2.664, 12.636, 10.678], [-7.036, 8.247, 10.738], [1.731, 3.926, 10.692], [1.753, 8.278, 10.693], [-2.645, 3.904, 10.672], [-1.74, 6.106, 12.005], [-1.732, 10.47, 11.925], [-6.089, 6.106, 11.978], [-6.081, 10.49, 11.896], [2.704, 6.13, 11.988], [-1.7, 1.745, 11.966], [-3.947, 6.932, 12.203], [-3.968, 11.325, 12.142], [-3.899, 15.716, 12.372], [0.426, 2.638, 12.077], [0.464, 6.976, 12.068], [0.417, 11.335, 12.013], [-1.625, 8.343, 12.74], [-1.752, 12.64, 12.764], [-6.003, 8.384, 12.799], [-6.183, 12.671, 12.859], [2.684, 8.361, 12.835], [-1.804, 3.905, 12.841], [-3.988, 4.723, 12.797], [-3.837, 9.128, 12.809], [-3.898, 13.485, 12.87], [-8.208, 9.237, 12.895], [0.444, 4.882, 12.856], [0.474, 9.227, 12.75], [1.182, 9.105, 14.926], [-0.829, 4.807, 14.898], [-0.144, 11.755, 14.707], [-2.543, 7.361, 14.836], [-5.712, 5.646, 14.611], [-3.647, 10.061, 14.913], [-7.271, 8.231, 14.934], [-4.862, 12.582, 14.93], [0.25, 2.042, 14.77], [2.391, 6.329, 14.586], [-0.86, -0.181, 14.953], [1.522, 4.103, 14.976], [-2.129, 2.622, 14.8], [-0.226, 7.137, 14.286], [-3.251, 5.114, 15.02], [-1.262, 9.531, 14.719], [-4.874, 7.92, 14.82], [-2.522, 12.233, 14.895], [-6.093, 10.346, 14.495], [-3.83, 14.793, 14.957], [-1.457, 1.243, 16.841], [0.763, 5.618, 16.826], [-2.709, 3.82, 16.873], [-0.574, 8.219, 16.767], [-4.082, 6.49, 16.832], [-1.843, 10.852, 16.814], [-5.408, 9.134, 16.826], [-3.166, 13.496, 16.868], [-6.64, 11.636, 16.848], [-4.513, 16.063, 16.881], [1.858, 7.76, 16.815], [-0.286, 3.383, 16.823], [0.522, 10.44, 16.816], [-1.654, 6.058, 16.828], [-5.147, 4.296, 16.821], [-2.979, 8.685, 16.858], [-6.441, 6.905, 16.78], [-4.226, 11.294, 16.89], [-7.828, 9.53, 16.897], [-5.629, 13.91, 16.828], [1.195, 9.099, 18.841], [-0.993, 4.724, 18.841], [-0.118, 11.725, 18.841], [-2.305, 7.349, 18.841], [-5.806, 5.599, 18.841], [-3.618, 9.974, 18.841], [-7.119, 8.224, 18.841], [-4.931, 12.6, 18.841], [0.32, 2.098, 18.841], [2.508, 6.474, 18.841], [-0.774, -0.09, 18.841], [1.414, 4.286, 18.841], [-2.086, 2.536, 18.841], [0.101, 6.912, 18.841], [-3.399, 5.161, 18.841], [-1.211, 9.537, 18.841], [-4.712, 7.787, 18.841], [-2.524, 12.162, 18.841], [-6.025, 10.412, 18.841], [-3.837, 14.788, 18.841], [-1.43, 1.223, 20.862], [0.758, 5.599, 20.862], [-2.743, 3.848, 20.862], [-0.555, 8.224, 20.862], [-4.056, 6.474, 20.862], [-1.868, 10.85, 20.862], [-5.368, 9.099, 20.862], [-3.18, 13.475, 20.862], [-6.681, 11.725, 20.862], [-4.493, 16.1, 20.862], [1.852, 7.787, 20.862], [-0.336, 3.411, 20.862], [0.539, 10.412, 20.862], [-1.649, 6.036, 20.862], [-5.15, 4.286, 20.862], [-2.962, 8.662, 20.862], [-6.462, 6.912, 20.862], [-4.274, 11.287, 20.862], [-7.775, 9.537, 20.862], [-5.587, 13.913, 20.862]]}, "structure_relaxed_by_DFT": {"cell_angstrom": [[4.376, 8.751, 0.0], [-8.751, 8.751, 0.0], [0.0, 0.0, 26.362]], "elements": ["Co", "Co", "Co", "Co", "Co", "Co", "Si", "Si", "Si", "Si", "Si", "Si", "Si", "Si", "Si", "Si", "Si", "Si", "Co", "Co", "Co", "Co", "Co", "Co", "Co", "Co", "Co", "Co", "Co", "Co", "Si", "Si", "Si", "Si", "Si", "Si", "Si", "Si", "Si", "Si", "Si", "Si", "Co", "Co", "Co", "Co", "Co", "Co", "Co", "Co", "Co", "Co", "Co", "Co", "Si", "Si", "Si", "Si", "Si", "Si", "Si", "Si", "Si", "Si", "Si", "Si", "Co", "Co", "Co", "Co", "Co", "Co", "Co", "Co", "Co", "Co", "Co", "Co", "Si", "Si", "Si", "Si", "Si", "Si", "Si", "Si", "Si", "Si", "Si", "Si", "Co", "Co", "Co", "Co", "Co", "Co", "Al", "Al", "Al", "Al", "Al", "Al", "Al", "Al", "Al", "Al", "Ni", "Ni", "Ni", "Ni", "Ni", "Ni", "Ni", "Ni", "Ni", "Ni", "Al", "Al", "Al", "Al", "Al", "Al", "Al", "Al", "Al", "Al", "Ni", "Ni", "Ni", "Ni", "Ni", "Ni", "Ni", "Ni", "Ni", "Ni", "Al", "Al", "Al", "Al", "Al", "Al", "Al", "Al", "Al", "Al", "Ni", "Ni", "Ni", "Ni", "Ni", "Ni", "Ni", "Ni", "Ni", "Ni", "Al", "Al", "Al", "Al", "Al", "Al", "Al", "Al", "Al", "Al", "Ni", "Ni", "Ni", "Ni", "Ni", "Ni", "Ni", "Ni", "Ni", "Ni"], "positions_angstrom": [[-0.494, 6.984, 5.547], [-0.494, 11.359, 5.547], [-4.87, 6.984, 5.547], [-4.87, 11.359, 5.547], [-4.87, 15.735, 5.547], [-0.494, 2.608, 5.547], [-2.69, 6.176, 5.5], [-2.69, 10.552, 5.5], [-2.69, 14.927, 5.5], [-7.066, 10.552, 5.5], [1.685, 6.176, 5.5], [1.685, 10.552, 5.5], [-0.43, 4.792, 6.126], [-0.43, 9.167, 6.126], [-0.43, 13.543, 6.126], [-4.805, 9.167, 6.126], [-4.805, 13.543, 6.126], [3.946, 9.167, 6.126], [-2.654, 8.328, 6.346], [-2.654, 12.703, 6.346], [-7.03, 8.328, 6.346], [1.721, 3.952, 6.346], [1.721, 8.328, 6.346], [-2.654, 3.952, 6.346], [-1.749, 6.091, 7.622], [-1.749, 10.467, 7.622], [-1.749, 14.842, 7.622], [-6.125, 10.467, 7.622], [2.627, 6.091, 7.622], [2.627, 10.467, 7.622], [-3.975, 6.967, 7.635], [-3.975, 11.342, 7.635], [-3.975, 15.718, 7.635], [0.401, 2.591, 7.635], [0.401, 6.967, 7.635], [0.401, 11.342, 7.635], [-1.778, 8.342, 8.458], [-1.778, 12.717, 8.458], [-6.154, 8.342, 8.458], [-6.154, 12.717, 8.458], [2.598, 8.342, 8.458], [-1.778, 3.966, 8.458], [-3.92, 4.831, 8.503], [-3.92, 9.207, 8.503], [-3.92, 13.583, 8.503], [-8.296, 9.207, 8.503], [0.456, 4.831, 8.503], [0.456, 9.207, 8.503], [-0.455, 7.011, 9.791], [-0.466, 11.387, 9.771], [-4.844, 7.012, 9.786], [-4.84, 11.405, 9.779], [-4.833, 15.781, 9.788], [-0.453, 2.652, 9.794], [-2.606, 6.14, 9.856], [-2.62, 10.52, 9.837], [-2.623, 14.9, 9.863], [-6.987, 10.53, 9.834], [1.787, 6.148, 9.846], [1.785, 10.521, 9.838], [-0.413, 4.799, 10.665], [-0.413, 9.161, 10.604], [-4.805, 4.781, 10.634], [-4.771, 9.15, 10.634], [-4.774, 13.531, 10.681], [-0.38, 0.403, 10.675], [-2.643, 8.262, 10.677], [-2.666, 12.644, 10.682], [-7.025, 8.262, 10.724], [1.733, 3.936, 10.696], [1.759, 8.291, 10.696], [-2.641, 3.917, 10.674], [-1.74, 6.109, 12.022], [-1.736, 10.48, 11.949], [-6.093, 6.111, 11.989], [-6.079, 10.489, 11.905], [2.708, 6.128, 11.996], [-1.702, 1.743, 11.972], [-3.949, 6.936, 12.159], [-3.98, 11.336, 12.162], [-3.91, 15.728, 12.316], [0.424, 2.634, 12.074], [0.474, 6.977, 12.065], [0.419, 11.339, 12.014], [-1.618, 8.335, 12.72], [-1.738, 12.644, 12.749], [-5.994, 8.367, 12.789], [-6.172, 12.658, 12.847], [2.692, 8.352, 12.826], [-1.771, 3.896, 12.808], [-3.968, 4.732, 12.797], [-3.823, 9.129, 12.801], [-3.882, 13.503, 12.871], [-8.192, 9.234, 12.878], [0.458, 4.878, 12.838], [0.485, 9.23, 12.747], [1.192, 9.102, 14.907], [-0.839, 4.814, 14.872], [-0.167, 11.728, 14.678], [-2.555, 7.329, 14.788], [-5.739, 5.636, 14.595], [-3.652, 10.051, 14.898], [-7.272, 8.219, 14.912], [-4.867, 12.566, 14.915], [0.222, 2.035, 14.726], [2.373, 6.313, 14.553], [-0.849, -0.205, 14.932], [1.514, 4.076, 14.951], [-2.175, 2.653, 14.775], [-0.211, 7.125, 14.296], [-3.281, 5.084, 15.021], [-1.272, 9.516, 14.692], [-4.883, 7.919, 14.803], [-2.528, 12.211, 14.87], [-6.107, 10.329, 14.446], [-3.855, 14.791, 14.927], [-1.464, 1.245, 16.801], [0.764, 5.622, 16.784], [-2.706, 3.814, 16.854], [-0.573, 8.21, 16.725], [-4.088, 6.489, 16.796], [-1.843, 10.839, 16.78], [-5.413, 9.137, 16.792], [-3.16, 13.496, 16.83], [-6.637, 11.626, 16.811], [-4.513, 16.055, 16.853], [1.868, 7.761, 16.787], [-0.284, 3.386, 16.787], [0.521, 10.44, 16.784], [-1.659, 6.053, 16.799], [-5.148, 4.284, 16.789], [-2.978, 8.673, 16.814], [-6.444, 6.9, 16.753], [-4.214, 11.299, 16.873], [-7.844, 9.536, 16.852], [-5.632, 13.898, 16.804], [1.199, 9.099, 18.802], [-0.989, 4.723, 18.802], [-0.114, 11.724, 18.802], [-2.302, 7.349, 18.802], [-5.802, 5.598, 18.802], [-3.615, 9.974, 18.802], [-7.115, 8.224, 18.802], [-4.927, 12.6, 18.802], [0.324, 2.098, 18.802], [2.511, 6.474, 18.802], [-0.77, -0.09, 18.802], [1.418, 4.286, 18.802], [-2.083, 2.536, 18.802], [0.105, 6.911, 18.802], [-3.396, 5.161, 18.802], [-1.208, 9.537, 18.802], [-4.708, 7.786, 18.802], [-2.521, 12.162, 18.802], [-6.021, 10.412, 18.802], [-3.833, 14.787, 18.802], [-1.427, 1.223, 20.822], [0.761, 5.598, 20.822], [-2.739, 3.848, 20.822], [-0.552, 8.224, 20.822], [-4.052, 6.474, 20.822], [-1.864, 10.849, 20.822], [-5.365, 9.099, 20.822], [-3.177, 13.475, 20.822], [-6.678, 11.724, 20.822], [-4.49, 16.1, 20.822], [1.855, 7.786, 20.822], [-0.333, 3.411, 20.822], [0.542, 10.412, 20.822], [-1.646, 6.036, 20.822], [-5.146, 4.286, 20.822], [-2.958, 8.662, 20.822], [-6.459, 6.911, 20.822], [-4.271, 11.287, 20.822], [-7.772, 9.537, 20.822], [-5.584, 13.912, 20.822]]}, "run_times": ["search of a film's placings with PET-MAD (176 atoms): 152 s on 16 vCPUs (AMD EPYC).", "r²SCAN+rVV10 relaxation of a slab, 5 runs (80 to 176 atoms): 58 to 658 s each on 16 vCPUs (AMD EPYC, Intel Xeon)."]}